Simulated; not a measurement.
{"formula": "Ba3CuAu2", "space_group": "Pnma", "property": "Mössbauer parameters", "of": {"nucleus": "197Au"}, "method": {"name": "r²SCAN", "program": "dft", "known_error": "Those of linear gold(I) were 11 to 38% too small, and those of square-planar gold(III) up to 1.9 mm/s off, most of all where the measured one is near zero."}, "notes": ["Spin–orbit coupling is left out, which can move the gradients at and beside Au. In our tests it moved some heavy elements' by next to nothing, and Bi's in Bi₂Se₃ by over half.", "Where the asymmetry is near 1, the signs and Vzz's axis say little.", "The line was fitted to shifts from −1.47 to +2.45 mm/s, so one outside that range may be further off."], "structure": {"cell": {"a": 13.121, "b": 4.604, "c": 13.304}, "sites": [["Ba", "4c", 0.0603, 0.25, 0.1266], ["Ba", "4c", 0.2113, 0.25, 0.8078], ["Ba", "4c", 0.3813, 0.25, 0.0602], ["Cu", "4c", 0.1251, 0.25, 0.3726], ["Au", "4c", 0.3008, 0.25, 0.4877], ["Au", "4c", 0.467, 0.25, 0.8179]], "relaxed_in": "r²SCAN", "starting_structure": "a calculated one from the Alexandria database"}, "values": {"sites": {"Au1": {"isomer_shift_mm_per_s": null, "quadrupole_splitting_mm_per_s": 1.77, "Vzz_1e21_V_per_m2": 14.9, "asymmetry": 0.87, "Vzz_axis": "along b"}, "Au2": {"isomer_shift_mm_per_s": null, "quadrupole_splitting_mm_per_s": 2.33, "Vzz_1e21_V_per_m2": 21.2, "asymmetry": 0.47, "Vzz_axis": "at 86° to its shortest bond (to Cu)"}}}, "ground_state": {"method": "r²SCAN", "program": "dft", "energy_above_hull_meV_per_atom": 21, "magnetic_order": "none"}, "notes_on_the_results": {"notes": ["The parameters are for atoms at rest. Velocities are for the γ ray of 77.3 keV. The splitting has the sign of eQVzz, for the ground level's tabulated quadrupole moment Q of +547 mb (Stone, IAEA, INDC(NDS)-0833, 2021). A site's number counts its element's sites in the structure's order.", "At Au1 the isomer shift comes out as +6.83 mm/s.", "At Au2 the isomer shift comes out as +6.75 mm/s.", "By Löwdin's projections in the DFT code, Au1's d orbitals hold 9.71 electrons, and dxy + dx²−y² − (dxz + dyz)/2 − dz² is 0.00, with z along the axis of Vzz; Au2's d orbitals hold 9.71 electrons, and dxy + dx²−y² − (dxz + dyz)/2 − dz² is 0.00, with z along the axis of Vzz. These counts move charge from anions to cations, so they compare only between sites with like neighbours, and to about 0.03 electron. A positive imbalance makes Vzz more positive, but uneven p orbitals, which aren't counted, often outweigh it.", "The isomer shift is against a source in Pt, from the density at the nucleus by a straight line that is fitted to the measured shifts of 12 sites. It misses those by nearly a fifth of their range, so the shift isn't given as a value."]}, "run_times": {"this_property": ["r²SCAN single point with electric field gradients (24 atoms, 264 k-points): 2.3 min on 16 vCPUs (Intel Xeon).", "r²SCAN single point with electric field gradients on a coarser k-mesh as a check (24 atoms, 108 k-points): 3.2 min on 4 vCPUs (Intel Xeon).", "r²SCAN single point (24 atoms, 108 k-points): 81 s on 16 vCPUs (Intel Xeon).", "Together these used 72 vCPU-minutes."]}}